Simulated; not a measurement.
{"formula": "Ir2S3", "space_group": "Pbcn", "property": "relaxed structure and ground state", "method": {"name": "BLYP", "program": "dft", "in_general": "The crystal is relaxed with density functional theory in a plane-wave PAW code, using BLYP, a GGA functional, with spin. DFT starts from a learned potential's guess (PET-MAD or PET-OMat) where that lies near the starting structure, and from the starting structure too where the guess goes far. A few collinear magnetic orders are tried wherever a moment survives, and the relaxation keeps the starting symmetry unless such an order lowers it. All this is at 0 K, for perfectly ordered crystals, without zero-point energy, spin–orbit coupling, a Hubbard U or long-range dispersion forces."}, "structure": {"cell": {"a": 8.717, "b": 6.175, "c": 6.32}, "sites": [["Ir", "8d", 0.1073, 0.249, 0.0293], ["S", "4c", 0, 0.5455, 0.25], ["S", "8d", 0.1498, 0.1094, 0.3912]], "relaxed_in": "BLYP", "starting_structure": "a calculated one from the Materials Project", "before_relaxation": {"space_group": "Pbcn", "cell": {"a": 8.514, "b": 6.04, "c": 6.175}, "sites": [["Ir", "8d", 0.108, 0.2492, 0.0296], ["S", "4c", 0, 0.5447, 0.25], ["S", "8d", 0.1501, 0.1094, 0.3911]]}}, "values": {"volume_Å3_per_atom": 17.01, "density_g_per_cm3": 9.38, "formation_energy_eV_per_atom": -0.312, "band_gap_eV": 0.58, "least_direct_gap_eV": 0.59, "magnetic_order": "none"}, "notes_on_the_results": {"notes": ["Relaxed Ir₂S₃: space group Pbcn, 20 atoms in the primitive cell, 17.01 Å³ per atom, 9.38 g/cm³", "Neighbours: Ir has 6 S at 2.37 to 2.48 Å [IrS₆ octahedron, angles 78 to 109°]. S1 has 4 Ir (2 at 2.37 and 2 at 2.48 Å). S2 has 4 Ir (1 at 2.41, 2 at 2.45 and 1 at 2.47 Å). The shortest Ir–Ir distance is 3.36 Å.", "Formation energy: −0.312 eV per atom, from fcc Ir (space group Fm-3m) and orthorhombic S₈ (space group Fddd).", "Magnetism: no moments survive from a start with parallel spins.", "Band gap (BLYP): 0.58 eV, indirect, from Γ to a point near k = (0, 0.19, 0). At their nearest, the two edges' k-points lie 0.19 Å⁻¹ apart. The least direct gap is 0.59 eV, at Γ. Here k is in the reciprocal axes of the conventional cell."]}, "run_times": {"this_calculation": ["BLYP single point, 3 runs (20 atoms): from 13 s (120 k-points) to 24 s (36 k-points, spin-polarised) on 4 vCPUs (AMD EPYC), summing to 53 s.", "BLYP relaxation (20 atoms, 72 k-points, 7 steps): 7 s on 16 vCPUs (AMD EPYC).", "BLYP single point with band energies (20 atoms, 72 k-points, bands at 103 k-points): 27 s on 16 vCPUs (Intel Xeon).", "BLYP single point with band energies (20 atoms, 72 k-points, bands at 11 k-points): 14 s on 4 vCPUs (AMD EPYC).", "Together these used 14 vCPU-minutes."]}}